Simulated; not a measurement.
{"formula": "CsBeF3", "space_group": "Pnma", "property": "phonon spectrum", "method": {"name": "harmonic phonons by finite displacements in r²SCAN", "program": "The DFT code for the forces and phonopy 4.13 for the interpolation, with our own scripts for the force constants and sums", "known_error": "In our tests of r²SCAN on insulators without moments, the highest optical frequency at Γ, without any longitudinal shift, was typically 1.3% from the measured one (91 crystals) and the entropy at 298 K 1.2% (62), with nine in ten within about 6 and 4%, but one soft polar mode was 30% too low."}, "notes": ["The force constants are from frozen waves at 12 distinct wavevectors, on a superlattice that is at least 12 Å across.", "The LO–TO splitting is from Born charges and ε∞ found by perturbation theory with r²SCAN.", "The optical frequencies at Γ are without the shift of the longitudinal modes.", "The sums over the modes are given whether or not the crystal survives to each temperature, and leave out anharmonicity and thermal expansion.", "An instability between the calculated wavevectors could be missed, as could a weak one to a uniform strain.", "The Debye temperature is that of a Debye spectrum with the same mean frequency, and can lie far from the usual one, which rests on the sound waves.", "The dispersion's lines are in the reciprocal axes of the conventional cell, and run from Γ up to the wave that doubles the primitive cell. A point with * is interpolated, which is least sure for the lowest branches, and can make a real mode imaginary. At ζ = 0 the longitudinal modes have their shift for that direction.", "Wavevectors q are in the reciprocal axes of the conventional cell.", "The remaining notes are on the crystal's structure and ground state.", "The gap of a halide in r²SCAN is typically 25 to 35% too narrow, by our tests."], "caution": "Some of these results are doubtful; see the notes after them.", "structure": {"cell": {"a": 4.823, "b": 6.047, "c": 12.523}, "sites": [["Cs", "4c", 0.2337, 0.25, 0.105], ["Be", "4c", 0.319, 0.25, 0.8203], ["F", "4c", 0.1409, 0.25, 0.7135], ["F", "8d", 0.2368, 0.5392, 0.382]], "relaxed_in": "r²SCAN", "starting_structure": "a calculated one from the Materials Cloud three-dimensional crystals database, as copied in the data set Massive Atomic Diversity"}, "values": {"has_imaginary_modes": null, "highest_frequency_cm-1": 994, "optical_frequencies_at_gamma_cm-1": [9, 27, 28, 48, 49, 51, 53, 57, 58, 63, 67, 80, 90, 93, 93, 97, 102, 103, 105, 108, 108, 130, 141, 197, 197, 201, 204, 251, 263, 278, 279, 286, 289, 302, 302, 385, 385, 409, 410, 423, 424, 451, 456, 605, 605, 622, 623, 728, 729, 800, 850, 853, 871, 907, 912, 919, 925], "highest_longitudinal_frequency_at_gamma_cm-1": 994, "frequencies_at_zone_boundary_cm-1": {"q = (0, 0, 1/2)": [5, 5, 18, 18, 33, 33, 36, 36, 54, 54, 61, 61, 62, 62, 93, 93, 95, 95, 103, 103, 108, 108, 110, 110, 137, 137, 197, 197, 203, 203, 256, 256, 278, 278, 292, 292, 302, 302, 385, 385, 410, 410, 424, 424, 453, 453, 605, 605, 622, 622, 729, 729, 852, 852, 875, 875, 909, 909, 923, 923], "q = (0, 1/2, 1/2)": [17, 17, 40, 40, 42, 42, 52, 52, 60, 60, 66, 66, 76, 76, 86, 86, 89, 89, 101, 101, 117, 117, 124, 124, 128, 128, 198, 198, 200, 200, 251, 251, 279, 279, 287, 287, 303, 303, 388, 388, 409, 409, 424, 424, 452, 452, 605, 605, 622, 622, 727, 727, 801, 801, 849, 849, 930, 930, 977, 977], "q = (0, 1/2, 0)": [21, 21, 37, 37, 42, 42, 54, 54, 61, 61, 67, 67, 77, 77, 83, 83, 90, 90, 100, 100, 117, 117, 121, 121, 132, 132, 199, 199, 200, 200, 252, 252, 278, 278, 287, 287, 303, 303, 388, 388, 409, 409, 424, 424, 452, 452, 605, 605, 622, 622, 727, 727, 801, 801, 849, 849, 931, 931, 976, 976], "q = (1/2, 1/2, 1/2)": [29, 29, 29, 29, 52, 52, 52, 52, 65, 65, 65, 65, 83, 83, 83, 83, 104, 104, 104, 104, 114, 114, 114, 114, 182, 182, 182, 182, 234, 234, 234, 234, 282, 282, 282, 282, 361, 361, 361, 361, 367, 367, 367, 367, 542, 542, 542, 542, 707, 707, 707, 707, 841, 841, 841, 841, 924, 924, 924, 924], "q = (1/2, 1/2, 0)": [34, 34, 34, 34, 45, 45, 45, 45, 68, 68, 68, 68, 84, 84, 84, 84, 102, 102, 102, 102, 114, 114, 114, 114, 182, 182, 182, 182, 234, 234, 234, 234, 282, 282, 282, 282, 362, 362, 362, 362, 367, 367, 367, 367, 542, 542, 542, 542, 707, 707, 707, 707, 841, 841, 841, 841, 924, 924, 924, 924], "q = (1/2, 0, 0)": [38, 38, 45, 45, 47, 47, 50, 50, 71, 71, 80, 80, 81, 81, 83, 83, 97, 97, 100, 100, 103, 103, 113, 113, 185, 185, 201, 201, 222, 222, 224, 224, 283, 283, 289, 289, 357, 357, 357, 357, 366, 366, 370, 370, 543, 543, 544, 544, 707, 707, 721, 721, 841, 841, 853, 853, 916, 916, 917, 917], "q = (1/2, 0, 1/2)": [42, 42, 44, 44, 46, 46, 48, 48, 73, 73, 77, 77, 82, 82, 84, 84, 97, 97, 100, 100, 101, 101, 111, 111, 188, 188, 199, 199, 222, 222, 224, 224, 284, 284, 288, 288, 357, 357, 357, 357, 368, 368, 368, 368, 543, 543, 543, 543, 711, 711, 716, 716, 844, 844, 851, 851, 916, 916, 917, 917]}, "dispersion_cm-1": {"(ζ, 0, 0)": {"ζ = 0": [0, 0, 0, 9, 27, 28, 48, 49, 51, 53, 57, 58, 63, 67, 80, 90, 93, 93, 97, 102, 105, 108, 108, 116, 130, 159, 197, 197, 201, 204, 251, 266, 278, 279, 286, 289, 302, 302, 385, 385, 409, 410, 423, 440, 451, 458, 605, 605, 622, 710, 728, 729, 800, 850, 859, 871, 907, 912, 919, 925], "ζ = 1/4": [27, 28, 34, 37, 43, 50, 52, 55, 57, 59, 61, 64, 69, 71, 84, 85, 92, 95, 97, 100, 105, 108, 118, 133, 144, 153, 198, 205, 207, 210, 252, 253, 259, 270, 290, 295, 327, 327, 377, 378, 388, 389, 391, 398, 496, 497, 583, 584, 663, 712, 728, 732, 813, 851, 852, 860, 910, 914, 919, 923], "ζ = 1/2": [38, 38, 45, 45, 47, 47, 50, 50, 71, 71, 80, 80, 81, 81, 83, 83, 97, 97, 100, 100, 103, 103, 113, 113, 185, 185, 201, 201, 222, 222, 224, 224, 283, 283, 289, 289, 357, 357, 357, 357, 366, 366, 370, 370, 543, 543, 544, 544, 707, 707, 721, 721, 841, 841, 853, 853, 916, 916, 917, 917]}, "(0, ζ, 0)": {"ζ = 0": [0, 0, 0, 9, 27, 28, 48, 50, 51, 53, 57, 58, 63, 67, 80, 90, 93, 93, 97, 102, 103, 108, 108, 130, 141, 150, 197, 197, 201, 204, 251, 263, 278, 279, 286, 289, 302, 302, 385, 387, 409, 410, 423, 424, 451, 456, 605, 605, 622, 623, 728, 729, 800, 850, 853, 871, 907, 912, 925, 994], "ζ = 1/4*": [11, 31, 36, 38, 39, 40, 45, 45, 49, 53, 60, 61, 66, 72, 81, 86, 94, 95, 96, 99, 110, 112, 113, 128, 138, 142, 198, 198, 200, 202, 251, 257, 278, 279, 286, 288, 302, 303, 387, 387, 409, 409, 424, 424, 451, 454, 605, 605, 622, 622, 727, 728, 796, 836, 850, 851, 921, 923, 947, 990], "ζ = 1/2": [21, 21, 37, 37, 42, 42, 54, 54, 61, 61, 67, 67, 77, 77, 83, 83, 90, 90, 100, 100, 117, 117, 121, 121, 132, 132, 199, 199, 200, 200, 252, 252, 278, 278, 287, 287, 303, 303, 388, 388, 409, 409, 424, 424, 452, 452, 605, 605, 622, 622, 727, 727, 801, 801, 849, 849, 931, 931, 976, 976]}, "(0, 0, ζ)": {"ζ = 0": [0, 0, 0, 9, 27, 28, 48, 49, 51, 53, 57, 58, 63, 67, 90, 93, 93, 97, 102, 103, 105, 108, 108, 120, 130, 141, 197, 197, 201, 204, 251, 263, 278, 279, 286, 295, 302, 302, 385, 385, 409, 412, 423, 424, 451, 456, 605, 605, 622, 623, 728, 729, 850, 853, 871, 877, 907, 912, 919, 925], "ζ = 1/4*": [2, 8, 9, 17, 24, 31, 43, 45, 52, 56, 57, 58, 63, 65, 92, 93, 93, 97, 103, 104, 104, 108, 108, 116, 133, 140, 197, 197, 201, 204, 252, 261, 278, 279, 288, 294, 302, 302, 385, 385, 409, 412, 424, 424, 451, 455, 605, 605, 622, 623, 728, 729, 850, 853, 872, 877, 907, 911, 921, 924], "ζ = 1/2": [5, 5, 18, 18, 33, 33, 36, 36, 54, 54, 61, 61, 62, 62, 93, 93, 95, 95, 103, 103, 108, 108, 110, 110, 137, 137, 197, 197, 203, 203, 256, 256, 278, 278, 292, 292, 302, 302, 385, 385, 410, 410, 424, 424, 453, 453, 605, 605, 622, 622, 729, 729, 852, 852, 875, 875, 909, 909, 923, 923]}}, "density_of_states": {"bin_width_cm-1": 50, "percent_of_modes": [11, 19, 12, 4, 6, 9, 3, 8, 2, 2, 2, 2, 2, 2, 4, 0, 4, 2, 6, 1]}, "mean_frequency_cm-1": 325, "mean_frequency_by_element_cm-1": {"Cs": 60, "Be": 709, "F": 284}, "debye_temperature_of_the_mean_frequency_K": 623, "widest_gap_cm-1": 62, "branch_groups": [{"branches": 44, "range_cm-1": [0, 440], "kinetic_energy_percent": {"F": 68, "Cs": 27}}, {"branches": 4, "range_cm-1": [451, 605], "kinetic_energy_percent": {"F": 88, "Be": 12}}, {"branches": 4, "range_cm-1": [622, 733], "kinetic_energy_percent": {"Be": 72, "F": 28}}, {"branches": 4, "range_cm-1": [795, 877], "kinetic_energy_percent": {"Be": 81, "F": 19}}, {"branches": 4, "range_cm-1": [907, 994], "kinetic_energy_percent": {"Be": 81, "F": 19}}], "zero_point_energy_meV_per_atom": 60.4, "vibrational_free_energy_meV_per_atom": {"50 K": 59, "100 K": 55, "200 K": 37, "298 K": 10, "600 K": -106, "1000 K": -317}, "vibrational_entropy_J_per_K_mol_atoms": {"50 K": 5.5, "100 K": 12.1, "200 K": 22.0, "298 K": 29.2, "600 K": 44.2, "1000 K": 56.3}, "isochoric_heat_capacity_J_per_K_mol_atoms": {"50 K": 7.4, "100 K": 11.8, "200 K": 16.7, "298 K": 19.5, "600 K": 23.0, "1000 K": 24.2}, "isochoric_specific_heat_at_298_K_J_per_g_K": 0.489, "mean_on_site_force_constant_N_per_m": {"Cs": 36, "Be": 301, "F": 139}, "rms_displacement_along_one_axis_at_298_K_Å": null, "rms_displacement_along_one_axis_at_0_K_Å": null, "rms_displacement_by_axis_at_298_K_Å": null}, "ground_state": {"method": "r²SCAN", "program": "dft", "energy_above_hull_meV_per_atom": 0, "magnetic_order": "none"}, "notes_on_the_results": {"notes": ["The mode of 5 cm⁻¹ at q = (0, 0, 1/2) is within the calculation's noise of zero, and so might be imaginary.", "The zone's boundary is listed only where a wave doubles the cell. The softest mode there has 67% of its kinetic energy on Cs and 30% on F, and moves the atoms mostly along b.", "A mode at Γ or on the zone's boundary is too soft, beside the calculation's noise, to be sure of its frequency or that it's real, so the displacements are unsettled and may be far off, and the sums at 50 to 200 K are less sure than the rest.", "The remaining notes are on the crystal's structure and ground state.", "The crystal's relaxation began in space group P2_12_12_1 with 20 atoms in the primitive cell, and ended within 0.03 Å of the higher symmetry of space group Pnma."]}, "run_times": {"this_property": ["r²SCAN single point, 19 runs (20 atoms, 32 k-points): 12 to 25 s each on 4 vCPUs (AMD EPYC), summing to 6.2 min.", "r²SCAN single point, 93 runs: from 11 s (40 atoms, 16 k-points) to 30 s (80 atoms, 8 k-points) on 16 vCPUs (AMD EPYC), summing to 26 min.", "r²SCAN DFPT permittivity and Born charges with their ground state (20 atoms, 24 k-points, further k-points of its own for the field's response): 12 s on 16 vCPUs (AMD EPYC).", "phonopy, phonon spectrum and thermal properties from given force constants (20 atoms): 4 s on 4 vCPUs (AMD EPYC).", "phonopy, phonon density of states from given force constants (20 atoms): 3 s on 4 vCPUs (AMD EPYC).", "phonopy, phonon dispersion from given force constants (20 atoms): 2 s on 4 vCPUs (AMD EPYC).", "Together these used 7.3 vCPU-hours."]}}